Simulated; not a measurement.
{"formula": "Mo2BC", "space_group": "Cmcm", "property": "sound speeds, the Debye temperature, and rough estimates of the thermal conductivity", "method": {"name": "Christoffel's equation for sound, starting from the crystal as relaxed in PBEsol", "program": "dft", "run_in": "PBEsol", "by_quantity": ["Debye temperature, longitudinal speed of sound, transverse speed of sound: PBEsol, from the elastic constants"], "in_general": "The elastic constants, from strained cells in the ground state's own method, give the speeds and the Debye temperature. Cahill's model gives the conductivity of a glass, and Slack's formula a rough one for the crystal, with no scattering calculated and the anharmonicity guessed from Poisson's ratio. In our test on 51 measured crystals, with r²SCAN's elastic constants, Slack's was typically off by a factor of 2.6, either way. The ground state's own program gives the stresses. Our own scripts fit the elastic constants to them, and apply the published formulas."}, "values": {"longitudinal_sound_speed_of_a_polycrystal_in_km/s": 8.32, "shear_sound_speed_of_a_polycrystal_in_km/s": 4.78, "Debye_mean_of_the_sound_speeds_in_km/s": 5.29, "highest_sound_speed_in_any_direction_in_km/s": 8.86, "lowest_sound_speed_in_any_direction_in_km/s": 4.42, "acoustic_impedance_of_a_polycrystal_in_MRayl": 72.9, "Debye_temperature_from_the_elastic_constants_in_K": 727, "least_lattice_thermal_conductivity_at_300_K_by_Cahill's_model_in_W/(m_K)": 1.53, "lattice_thermal_conductivity_at_300_K_by_Slack's_formula_in_W/(m_K)": null}, "structure": {"cell": {"a": 3.079, "b": 17.349, "c": 3.047}, "sites": [["Mo", "4c", 0, 0.072, 0.25], ["Mo", "4c", 0, 0.3146, 0.25], ["B", "4c", 0, 0.4717, 0.25], ["C", "4c", 0, 0.1914, 0.25]], "relaxed_in": "PBEsol", "starting_structure": "a calculated one from the Materials Project"}, "notes_on_the_results": {"notes": ["Sound, from the elastic constants by the DFT code's PBEsol: in a polycrystal 8.32 km/s lengthwise and 4.78 in shear, from a bulk modulus of 340 GPa, a shear modulus of 200 GPa and a density of 8.76 g/cm³. Its acoustic impedance is 72.9 MRayl.", "The three waves' speeds in km/s are 8.00, 5.67 and 4.64 along a; 8.23, 4.64 and 4.57 along b; 8.24, 5.67 and 4.57 along c. Over all directions they range from 4.42 to 8.86.", "Debye temperature: 727 K, from a mean speed of 5.29 km/s, which is over the single crystal's directions and weights the slowest waves most.", "Cahill's model gives 1.53 W/(m K) at 300 K for the conductivity that its lattice would have as a glass, which is roughly the least that it could have.", "In PBEsol it is a metal, whose electrons carry and scatter heat, so Slack's estimate is left out."]}, "run_times": {"this_calculation": ["PBEsol relaxation in a fixed cell for the elastic constants, 6 runs (8 atoms, 22×22×22 k-mesh): from 64 s (4 steps) to 3.5 min (5 steps) on 16 vCPUs, summing to 11 min."]}}